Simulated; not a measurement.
{"formula": "LaV3O9", "space_group": "P2_1/m", "property": "point defect", "of": {"defect": "interstitial H"}, "method": {"name": "HSE06 supercell at one k-point, with the atoms held where r²SCAN left them after a search in PBEsol, and corrected for its size", "program": "VASP 6.6.1, with our DFT code for the band gap and the permittivities, and pydefect 0.10.1 for the correction", "known_error": "This sort of defect wasn't checked systematically, but donors' levels deeper than 0.1 eV were 0.3 eV from measured ones on average, and anion vacancies' 0.5 eV."}, "notes": ["Charges from +1 to −1 were calculated, in a supercell of 78 atoms whose images lie 9.5 Å apart. There, at one mean-value k-point, away from Γ, VASP relaxed eleven defect structures with PBEsol, and then, with r²SCAN, the best at each charge that the defect held. A relaxation stops, often at its first step in the second functional, once it is predicted to gain under 4 meV more in the first or 8 meV in the second, and that gain is counted. One that runs out of steps may have up to 50 meV left. The size correction (after Kumagai and Oba) uses a static permittivity of 10 to 20 by axis.", "Only its likeliest places were calculated, so a lower one may have been missed. Only the nearest neighbours are listed, so longer bonds may be left out.", "In such a compound of V, HSE06's gap may be too wide as well as too narrow, and the levels' depths err with it.", "The remaining notes are on the crystal's structure and ground state.", "In our tests on thirteen oxides of pentavalent V, the gap in r²SCAN was from 13% narrower than the measured one to 30% wider, and more often wider."], "caution": "Some of these results are doubtful; see the notes after them.", "structure": {"cell": {"a": 4.974, "b": 9.489, "c": 7.44, "beta": 100.25}, "sites": [["La", "2e", 0.0784, 0.25, 0.0009], ["V", "2e", 0.7358, 0.25, 0.3487], ["V", "4f", 0.4441, 0.5725, 0.3011], ["O", "2e", 0.0654, 0.25, 0.3532], ["O", "2e", 0.6141, 0.25, 0.125], ["O", "2e", 0.7165, 0.25, 0.723], ["O", "4f", 0.2227, 0.0089, 0.1442], ["O", "4f", 0.2817, 0.1096, 0.7815], ["O", "4f", 0.3883, 0.5926, 0.5598]], "relaxed_in": "r²SCAN", "starting_structure": "a calculated one from the Materials Project"}, "values": {"host_band_gap_eV": 4.2, "stable_charges": [1, 0], "transition_levels": [{"charges": "+1/0", "above_valence_band_eV": 2.09, "below_conduction_band_eV": 2.11}]}, "ground_state": {"method": "r²SCAN", "program": "our DFT code", "energy_above_hull_meV_per_atom": 14, "magnetic_order": "none"}, "notes_on_the_results": {"notes": ["VASP then ran HSE06 on three of the defect's structures and on the perfect cell, with the atoms held. Those are the states that were stable in r²SCAN or might become so, and the hybrid hasn't tested any other charge. The valence-band top is the perfect cell's highest level, moved by r²SCAN's step from its k-point to the true top, and the gap of 4.2 eV is HSE06's by our DFT code.", "As the Fermi level rises through the gap, the defect's charge goes from +1 to 0. (+1/0) lies 2.09 eV above the valence-band top and 2.11 eV below the conduction-band bottom. No negative state was found to be stable in the gap.", "Counting from the valence-band top, the study from r²SCAN's energies, in the same gap, has (+1/0) at 2.45 eV.", "At a charge of +1, it has 1 O at 0.96 Å. At a charge of 0, with one unpaired electron and 86% of the atoms' spin on one V, it has 1 O at 0.97 Å.", "At a charge of 0, HSE06 leaves a force of 0.9 eV/Å, net of any in the perfect cell, on an atom, so that state might gain up to some tenths of an eV by relaxing.", "In r²SCAN the lowest state at a charge of −1 came from the proton's own structure, and lies 0.20 eV below the best from the other starting structures. From +1 to that state the H stays bonded to O, and the highest filled orbital then has its largest share, 37%, on one V."]}, "run_times": {"this_property": ["Our DFT code, r²SCAN single point (26 atoms, 24 k-points): 10 s on 4 vCPUs (AMD EPYC).", "Our DFT code, HSE06 single point with band energies (26 atoms, 24 k-points, bands at 3 k-points): 2.2 min on 16 vCPUs (AMD EPYC).", "Our DFT code, r²SCAN single point with band energies (26 atoms, 63 k-points, bands at 4 k-points): 9 s on 16 vCPUs (AMD EPYC).", "Our DFT code, r²SCAN DFPT Γ-point phonons, permittivity and Born charges with their ground state (26 atoms, 48 k-points, further k-points of its own for the field's response): 98 s on 16 vCPUs (AMD EPYC).", "pydefect, finite-size charge corrections, 14 runs: 1 to 4 s each on 4 vCPUs (AMD EPYC), summing to 33 s.", "Its runs, timed or not, include those on the perfect crystal, and the semilocal search for the defect's structures."]}}